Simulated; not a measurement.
{"guest": "Mo", "face": "ScSi(010)", "about": "Mo in place of Sc, from the face inwards. That bears on whether it gathers at the face of a growing film of ScSi, or is buried in it. The face was cut from the crystal with a = 3.98, b = 9.87, c = 3.66 Å, with Sc outermost.", "method": "Plane-wave PAW DFT in VASP 6.6.1, with its usual datasets at 450 eV. rev-vdW-DF2 made the structures, from the proposals of the learned potential PET-MAD. RPBE, BEEF-vdW and r²SCAN+rVV10 are single points on those, with all lengths scaled to each one's own lattice. The face is an ideal one, in a small cell with no other defect, and energies are electronic unless they say otherwise. The slab is Sc24Si24, 12.5 Å thick with its lowest 16 atoms held, in a cell of 0.58 nm² by 26.1 Å. Its k-mesh is 3×3 for structures and 4×4 shifted for energies, which are extrapolated from a Gaussian smearing of 0.2 eV, and have a dipole correction. The slab's runs have no spin, and each state was tested for a magnet from one start in rev-vdW-DF2. Against rev-vdW-DF2's, lengths are +1.2% in RPBE, +0.1% in BEEF-vdW, +0.2% in r²SCAN+rVV10. The guest is counted from solid Mo, and the atom that it replaces from solid Sc, which needn't be in equilibrium with this compound.", "search": "One Sc atom was replaced in each of 3 of its planes. At each site, PET-MAD relaxed 32 starts up to 1.5 Å off the site, and DFT the lowest one or two that stayed within 2.4 Å of it and left the other atoms on theirs. Any structure in which whole planes of the film had slid was set aside, even if lower, since these values are for the unfaulted film. The guest may be lower between the atoms, on top of the face, or where a neighbour has filled the site, none of which is sought here, and nor is any barrier.", "known_errors": ["Our check against measurements, mostly quoted ones, had only lone atoms in pure metals, with no halogen and only two on a lattice site. It added the interstitials' zero-point energies. For the deepest H's energy against the enthalpy of solution in the bulk, in 14 cases (H), rev-vdW-DF2 was off by a mean 0.11 eV (24% of their mean size), and by 21% in the changes between them, which met our mark. The first figure is 42% in RPBE, 52% in BEEF-vdW and 23% in r²SCAN+rVV10. For the face's state against the deepest, beside the enthalpy of segregation, in 15 cases (C, S, Si and H), rev-vdW-DF2 was off by a mean 0.29 eV (23% of their mean size), and by 56% in the changes between them, which missed our mark. The first figure is 25% in RPBE, 25% in BEEF-vdW and 30% in r²SCAN+rVV10. Those on a lattice site were off by 0.70 eV (50%) and 0.75 eV (79%), against measurements that we had marked beforehand as weak.", "In random samples, the differences between a case's states and tops moved by a mean 0.01 eV (1% of their mean size) and at most 0.10 eV, in 174 cases, with two more k-points each way in rev-vdW-DF2. Lone atoms' formation energies then moved by a mean 0.01 eV (1% of their mean size) and at most 0.14 eV, in 171 cases. The Bader charges' grid wasn't tested.", "Our DFT code, a second code with its own datasets, differed on the energies between states and tops by a mean 0.02 eV (1% of their mean size) and at most 0.14 eV, in 122 cases, and in r²SCAN+rVV10 by a mean 0.02 eV (1% of their mean size) and at most 0.15 eV, in 122 cases. It didn't repeat the formation energies.", "On lattice sites, a larger slab moved those differences in rev-vdW-DF2 by a mean 0.11 eV (13% of their mean size) and at most 0.53 eV, in 18 cases, and the formation energies by a mean 0.09 eV (5% of their mean size) and at most 0.59 eV, in 20 cases.", "Between the atoms, a larger slab moved those differences in rev-vdW-DF2 by a mean 0.08 eV (4% of their mean size) and at most 0.37 eV, in 9 cases, and the formation energies by a mean 0.05 eV (4% of their mean size) and at most 0.20 eV, in 9 cases.", "With three times the starts, on the same potential, 1 of 119 states and 1 of 15 tops were new or over 0.05 eV lower."], "sites": [{"site_under_the_outermost_atoms_Å": 0.0, "the_guest_lies": "in the site", "formation_energy_eV": {"rev-vdW-DF2": 1.86, "RPBE": 1.68, "BEEF-vdW": 1.72, "r²SCAN+rVV10": 1.97, "range": "0.29 eV, 16% of their mean size", "signs": "agree"}, "energy_over_that_at_4.8_Å_eV": {"rev-vdW-DF2": 0.35, "RPBE": 0.24, "BEEF-vdW": 0.36, "r²SCAN+rVV10": 0.3, "range": "0.12 eV, 38% of their mean size", "signs": "agree"}, "in_rev-vdW-DF2": {"move_off_the_site_Å": 0.4, "height_over_the_clean_face's_outermost_atoms_Å": -0.4, "nearest_neighbours_Å": {"Si": [2.63, 2.63, 2.64, 2.64, 2.64, 2.64], "Sc": [2.88, 2.88]}, "bader_charge_e": 0.05, "largest_move_of_a_film_atom_Å": 0.08, "it_and_its_neighbours_Å": "Mo 0.00 0.00 -0.40; Si -2.00 0.00 -2.11; Si 2.00 0.00 -2.11; Si -1.94 -1.80 -0.35; Si -1.94 1.80 -0.35; Si 1.94 1.80 -0.35; Si 1.94 -1.80 -0.35; Sc 0.00 -1.82 -2.62; Sc 0.00 1.82 -2.62"}}, {"site_under_the_outermost_atoms_Å": 2.6, "the_guest_lies": "in the site", "formation_energy_eV": {"rev-vdW-DF2": 1.67, "RPBE": 1.61, "BEEF-vdW": 1.52, "r²SCAN+rVV10": 1.84, "range": "0.32 eV, 19% of their mean size", "signs": "agree"}, "energy_over_that_at_4.8_Å_eV": {"rev-vdW-DF2": 0.16, "RPBE": 0.16, "BEEF-vdW": 0.16, "r²SCAN+rVV10": 0.17, "range": "0.01 eV, 6% of their mean size", "signs": "agree"}, "in_rev-vdW-DF2": {"move_off_the_site_Å": 0.1, "height_over_the_clean_face's_outermost_atoms_Å": -2.52, "nearest_neighbours_Å": {"Si": [2.67, 2.67, 2.67, 2.67, 2.73, 2.84, 2.84], "Sc": [3.07, 3.07]}, "bader_charge_e": 0.16, "largest_move_of_a_film_atom_Å": 0.13, "it_and_its_neighbours_Å": "Mo 0.00 0.00 -2.52; Si -1.93 1.80 -2.15; Si -1.94 -1.80 -2.15; Si 1.94 -1.80 -2.15; Si 1.94 1.80 -2.15; Si 0.00 0.00 -5.26; Si -1.96 0.00 -0.47; Si 1.96 0.00 -0.47; Sc 0.00 -1.85 -0.08; Sc 0.00 1.85 -0.08"}}, {"site_under_the_outermost_atoms_Å": 4.8, "the_guest_lies": "in the site", "formation_energy_eV": {"rev-vdW-DF2": 1.51, "RPBE": 1.45, "BEEF-vdW": 1.36, "r²SCAN+rVV10": 1.67, "range": "0.31 eV, 21% of their mean size", "signs": "agree"}, "in_rev-vdW-DF2": {"move_off_the_site_Å": 0.11, "height_over_the_clean_face's_outermost_atoms_Å": -4.93, "nearest_neighbours_Å": {"Si": [2.62, 2.67, 2.67, 2.67, 2.67, 2.85, 2.85], "Sc": [3.22, 3.22]}, "bader_charge_e": 0.17, "largest_move_of_a_film_atom_Å": 0.24, "it_and_its_neighbours_Å": "Mo 0.00 0.00 -4.93; Si 0.00 0.00 -2.31; Si -1.92 -1.80 -5.39; Si 1.92 -1.80 -5.39; Si -1.92 1.80 -5.39; Si 1.92 1.80 -5.39; Si -1.95 0.00 -7.01; Si 1.96 0.00 -7.01; Sc 0.00 -1.84 -7.57; Sc 0.00 1.84 -7.57"}}], "doubts": ["Some of these results are doubtful; see the notes after them."], "notes_on_the_results": {"doubts": ["The state at 2.6 Å may be a magnet, as its test with spin gave no usable energy.", "The state at 4.8 Å may be a magnet, as its test with spin gave no usable energy."]}, "run_times": ["rev-vdW-DF2 single points on a crystal at several volumes in VASP, 3 runs (1 to 4 atoms): 353 to 665 s each on 16 vCPUs (AMD EPYC).", "RPBE single points on a crystal at several volumes in VASP, 3 runs (1 to 4 atoms): 25 to 237 s each on 16 vCPUs (AMD EPYC).", "BEEF-vdW single points on a crystal at several volumes in VASP, 3 runs (1 to 4 atoms): 420 to 801 s each on 16 vCPUs (AMD EPYC, Intel Xeon).", "r²SCAN+rVV10 single points on a crystal at several volumes in VASP, 3 runs (1 to 4 atoms): 94 to 716 s each on 16 vCPUs (AMD EPYC, Intel Xeon).", "a search with the learned potential PET-MAD, 4 runs (48 atoms): 28 to 39 s each on 16 vCPUs (AMD EPYC, Intel Xeon).", "rev-vdW-DF2 relaxation of a slab in VASP, with the learned potential PET-MAD choosing the steps, 5 runs (48 atoms): 479 to 729 s each on 16 vCPUs (AMD EPYC, Intel Xeon).", "rev-vdW-DF2 single point on a slab in VASP, with Bader's charges by critic2, 4 runs (48 atoms): 404 to 669 s each on 16 vCPUs (AMD EPYC, Intel Xeon).", "RPBE, BEEF-vdW and r²SCAN+rVV10 single points on a slab in VASP, 4 runs (48 atoms): 854 to 1,688 s each on 16 vCPUs (AMD EPYC, Intel Xeon).", "rev-vdW-DF2 test for spin in VASP, 4 runs (48 atoms): 1,075 to 2,325 s each on 16 vCPUs (AMD EPYC, Intel Xeon)."]}